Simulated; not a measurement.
{"formula": "Ru2Si", "space_group": "I4/mmm", "property": "optical response and colour of a metal", "method": {"name": "r²SCAN", "program": "dft", "known_error": "In our tests on 21 metals, its reflectance near 633 nm missed the measured one by 4 percentage points in the median, but by 19 to 28 in copper, TiN and AuAl₂, and in an earlier test by 38 in VN."}, "notes": ["The spectrum is that of independent particles, without local fields or spin–orbit coupling. The free electrons' damping isn't calculated, but taken as 0.1 eV. The transitions between bands are smeared by 0.1 eV, and their lifetimes, which would smooth peaks and dips, are left out.", "A reflectance is a flat surface's at normal incidence, and the colour is that of its mirror reflection in daylight. They and ε are means over polarisations. The film is free-standing and has that mean ε, and the sunlight is AM1.5G. The sphere is far smaller than the wavelength, and a value for a range is a mean over photon energy.", "The lowest plasmon is taken as the first energy at which ε₁ rises through zero with an ε₂ under 2, or under 5 if that zero is sharp."], "caution": "The crystal's structure or ground state is in some doubt; see the notes after the results.", "values": {"unscreened_plasma_energy_of_free_electrons_eV": 6.25, "least_unscreened_plasma_energy_over_polarisations_eV": 5.04, "polarisation_of_plasmon_and_onset": "across c", "lowest_plasmon_eV": null, "interband_onset_eV": null, "reflectance_percent": {"450 nm": 61, "550 nm": 59, "633 nm": 61, "650 nm": 61}, "permittivity_at_633_nm": {"ε1": -3.4, "ε2": 30}, "interband_ε2": {"0.5 eV": 54, "0.75 eV": 34, "1 eV": 26, "1.25 eV": 23, "1.5 eV": 27, "2 eV": 28, "3 eV": 17, "5 eV": 8.6}, "plasmonic_quality_−ε1/ε2_at_633_nm": 0.11, "colour_CIELAB": {"L*": 82, "a*": -1, "b*": -1, "C*": 1}, "sunlight_absorbed_by_an_opaque_piece_percent": 37, "daylight_through_a_10_nm_film_percent": 15, "width_of_hyperbolic_range_eV": 0.0, "absorption_of_a_small_sphere_in_water_um2_per_um3": {"400 to 700 nm": 10, "700 to 1350 nm": 4.7}, "mean_interband_ε2_from_800_to_2500_nm": 30}, "structure": {"cell": {"a": 2.866, "c": 9.383}, "sites": [["Ru", "4e", 0, 0, 0.3507], ["Si", "2a", 0, 0, 0]], "relaxed_in": "r²SCAN", "starting_structure": "a calculated one from the Alexandria database"}, "ground_state": {"method": "r²SCAN", "program": "dft", "energy_above_hull_meV_per_atom": 69, "magnetic_order": "none"}, "notes_on_the_results": {"notes": ["The free electrons' plasma energy is 6.25 eV (6.8 across c and 5.0 along c). The plasmon is given for light polarised across c, where the crystal conducts best. That polarisation's ε₁ first rises through zero at 1.44 eV, but with an ε₂ of 31 that is too damped to count as a plasmon. That polarisation has no plasmon up to 24 eV.", "Up to 8 eV, the mean ε₂ of the transitions between bands has a local peak of 34 at 1.8 eV. For light polarised across c, the ε₂ of the transitions between bands is already over 1 at 0.3 eV, the lowest energy that is looked at, so no onset is given.", "At 633 nm, by axis, ε is −11 + 36i across c and 11 + 18i along c. Depending on the polarisation, it reflects 68% across c and 46% along c, a contrast of 22 points.", "The absorption of a small sphere of it in water has no strong, clear peak between 0.5 and 5 eV, but rises to 61 μm² per μm³ by 5 eV. The sphere's plasmon needs ε₁ near −3.5 and a small ε₂.", "From 1.77 eV to 4.04 eV, ε₁ is negative for one polarisation and positive for another, and that is the widest of several such stretches. But to count as hyperbolic it has to be larger in size than ε₂ in both, and no such range is 0.05 eV wide. Within that stretch it comes nearest at 2.64 eV, where ε is −13 + 21i across c and 7.9 + 20i along c.", "The remaining notes are on the crystal's structure and ground state.", "Another structure of this formula, one from the Materials Project in space group Pnma, lies 29 meV per atom below the crystal."]}, "run_times": {"this_property": ["r²SCAN single point with independent-particle optics (3 atoms, 1,728 k-points, 42 bands, k·p interpolation between the k-points): 39 s on 4 vCPUs (Intel Xeon)."]}}